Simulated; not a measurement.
{"formula": "HgCdTe2", "space_group": "P-4m2", "property": "barrier to an ion's migration", "of": {"ion": "Te", "charge": -2, "mechanism": "vacancy", "path": "the easiest"}, "method": {"name": "HSE06 in a supercell, on paths from nudged elastic bands in the learned potential PET-MAD", "program": "The DFT code, with UPET 0.3.1 and ASE 3.30 for the paths", "known_error": "In our tests on 21 barriers of charged defects in insulators, nearly all of them vacancies, HSE06 missed the measured one by 0.16 eV on average and was too low in 17, where r²SCAN missed by 0.13 eV."}, "notes": ["The barrier is the least energy, above the lowest form of one isolated vacancy, at which the hops that were found join into an endless path. The energy to make the vacancy, its binding to other defects, and zero-point motion are left out.", "The potential's own values and the size corrections come from structures that the learned potential PET-MAD relaxed and DFT didn't. The potential was trained on r²SCAN, and has no notion of charge.", "Each energy has its own size correction, for the strain between the defect and its periodic copies, which the potential finds in a cell of 320 atoms. By a sum over point charges, the charge's interaction with its copies makes the barrier too high by about 0.5 eV divided by the static permittivity, which wasn't calculated.", "HSE06 samples the supercell's whole zone with a mesh of 4 k-points.", "Fixed settings of the search for hops, unless a run says otherwise: BFGS relaxes the defect's forms to 0.015 eV/Å or for 150 steps, whichever comes first. A band starts with 5 to 9 images between its ends, and has springs of 1 eV/Å² and the improved tangent. FIRE moves it to 0.3 eV/Å or for 25 steps, and then, with its top image climbing and looser limits for the others, to 0.04 eV/Å or for 80 steps. A band that passes a resting place is split there. A top image that hasn't settled is then moved on its own, by BFGS. A hop is given up if its ends relax to other places, if over 0.12 eV/Å is left on its top image, or if an atom jumps over 2.2 Å between images. In a larger cell BFGS relaxes each form and saddle to 0.01 eV/Å or for 110 steps, with a saddle kept from moving along its band. Any band still running 120 minutes into the search is stopped, and so is any relaxation at 180 minutes.", "Fixed settings of DFT's correction of a hop: it takes up to 10 quasi-Newton steps, which start from the potential's force constants and move no atom over 0.2 Å. They end once the next is predicted to change the energy by under 0.02 eV, or 0.06 after the last that is allowed, and that change is added. A saddle whose first forces reach 0.15 eV/Å (rms) is also tested by a step off it, if any step is left. HSE06 takes its own such steps after the semilocal functional's, from that one's geometry and force constants wherever it has settled the cell.", "The values leave out spin–orbit coupling.", "The remaining notes are on the crystal's structure and ground state.", "The ground state's two gaps alone don't show whether spin–orbit coupling has inverted the bands.", "With spin–orbit coupling a gap in r²SCAN+rVV10 is usually too narrow, unless the bands are inverted, so it needn't be nearer the real one than the gap without."], "caution": "Some of these results are doubtful; see the notes after them.", "structure": {"cell": {"a": 4.615, "c": 6.511}, "sites": [["Hg", "1a", 0, 0, 0], ["Cd", "1c", 0.5, 0.5, 0.5], ["Te", "2g", 0, 0.5, 0.2511]], "relaxed_in": "r²SCAN+rVV10", "starting_structure": "an ordered model of a disordered alloy, made by putting other elements into a structure from the Materials Project or the Crystallography Open Database and relaxing it with the learned potential PET-OMat"}, "values": {"barrier_eV": 1.0, "path_crosses_the_crystal": "along a, or along a like direction in a separate row", "hops_calculated_in_DFT": [{"between": "two Te sites", "length_Å": 4.61, "direction": "along a", "saddle_above_the_lowest_form_eV": 1.0}, {"between": "two Te sites", "length_Å": 4.6, "direction": "along ⟨111⟩", "saddle_above_the_lowest_form_eV": 1.04}], "neighbours_of_the_moving_ion": {"at_the_limiting_saddle": "1 Hg at 2.70 Å and 4 Cd at 3.17 to 3.24 Å", "nearest_other_atom_there": "Te at 3.85 Å", "nearest_Hg_there_had_they_not_moved": "2.37 Å", "nearest_Hg_when_it_is_on_its_lattice_site": "2 at 2.83 Å"}, "size_correction_in_the_barrier_eV": 0.01, "by_the_learned_potential_alone": {"barrier_eV": 0.98, "energies_along_the_limiting_hop_without_size_correction_eV": [0.0, 0.26, 0.73, 0.8, 0.92, 0.97, 0.94, 0.82, 0.74, 0.27, 0.0], "limiting_hop_bows_by_Å": 0.6}}, "ground_state": {"method": "r²SCAN+rVV10", "program": "dft", "energy_above_hull_meV_per_atom": 5, "magnetic_order": "none"}, "notes_on_the_results": {"notes": ["The supercell has 64 atoms and repeats every 13.1 Å, with the crystal's lattice held. The vacancy is made by removing Te²⁻, against a uniform background charge, so no polaron goes with it. The lattice is r²SCAN+rVV10's, and HSE06's own could give another barrier. Nothing is added to HSE06 for the dispersion forces that the ground state's method has. The potential has no notion of charge, so its own energies may be those of another charge.", "For the vacancy, DFT's energy is that of a structure which the potential relaxed and DFT didn't, since DFT's forces on it were already small.", "For comparison, r²SCAN+rVV10 by the DFT code puts the limiting saddle 0.89 eV above the same form of the vacancy, with the same correction for the cell's size, where HSE06 has 1.00. The semilocal functional's forces were already small for the vacancy and the saddle, which it left as the potential had relaxed them.", "On the vacancy as the potential had relaxed it, HSE06 found forces of 0.06 eV/Å (rms), so small that the gain from relaxing was only estimated. On the saddle as the potential had relaxed it, HSE06 found forces of 0.07 eV/Å (rms), and took 1 step, which moved atoms by up to 0.10 Å.", "HSE06's barrier was sought only for the easiest path. In the semilocal functional, the easiest path takes 0.89 eV, and joining hops into one network in all three directions takes 1.12 eV, by a calculation that rests partly on structures which only the potential relaxed.", "To the potential this lattice is squeezed, with a mean pressure of 0.8 GPa, which can shift its own values.", "In the supercell the potential has 0.97 eV for the saddle that limits its own easiest path, and on the same structures, with no atom moved, a second potential, PET-OMat, has 0.64 eV.", "The search follows a limited number of forms and hops, and can miss a lower path. Of 6 candidate hops, 4 were followed to a saddle.", "The remaining notes are on the crystal's structure and ground state.", "In r²SCAN+rVV10, a gap as narrow as this crystal's is often half the real one, or less."]}, "run_times": {"this_property": ["HSE06 single point (4 atoms, 64 k-points): 11 s on 16 vCPUs (AMD EPYC).", "HSE06 single point, 5 runs (63 atoms, 4 k-points, charged cell): 1.8 to 2.1 min each on 32 vCPUs (AMD EPYC), summing to 9.6 min.", "r²SCAN+rVV10 single point (4 atoms, 64 k-points): 5 s on 4 vCPUs (AMD EPYC).", "r²SCAN+rVV10 single point, 4 runs (63 atoms, 4 k-points, charged cell): 27 to 33 s each on 16 vCPUs (AMD EPYC), summing to 2.1 min.", "The learned potential PET-MAD, relaxations and nudged elastic bands for a vacancy's hops (63 atoms, at least 4 paths, minima and saddles relaxed again with 319 atoms): 3.3 min on 16 vCPUs (AMD EPYC).", "The learned potential PET-MAD, finite-difference Hessian to precondition DFT's steps, 3 runs (63 atoms): 40 to 42 s each on 4 vCPUs (AMD EPYC), summing to 2.0 min.", "Together these used 6.7 vCPU-hours."]}}